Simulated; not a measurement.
{"formula": "Pd12AgSn3", "space_group": "P4/mmm", "property": "relaxed structure and formation energy", "method": {"name": "r²SCAN", "program": "dft", "known_error": "On alloys and other crystals with few anions or none in our tests, it missed measured formation enthalpies by 0.05 eV per atom and volumes by 1.5% on average. Its competing phases and elements may have used any of our builds. Put on one zero, their energies agreed within 0.13 meV per atom in nine of ten, but about one magnetic run in fifty ended in another state."}, "notes": ["A learned potential took the relaxation's first steps, and DFT finished it. No distortion of lower symmetry was looked for, except any that an order of spins or orbitals brings, so the crystal may be unstable against one.", "The values with spin–orbit coupling rest on a further run, with no atom moved. All the others leave it out.", "The hull is built from a list of measured and predicted phases of these elements, in the same method. Most of those were relaxed by a learned potential and then loosely by DFT, which in a few left the potential's cell as it was.", "In our tests the cohesive energies of 22 transition metals missed by 0.4 eV per atom on average, and a compound carries its elements' errors in proportion.", "The states at the Fermi level are averaged over about 0.1 eV.", "A label such as Pd1 counts that element's sites, in the structure's order.", "The formation energy is relative to fcc Pd (ferromagnetic in r²SCAN, unlike the real metal; the moments lower that metal by about 10 meV per Pd atom), fcc Ag and grey Sn.", "Our list of phases has no other structure of this formula, so none was compared.", "r²SCAN puts grey tin, the reference for Sn, about 0.1 eV per atom too far below white tin, the metal (against the real difference in Mehl et al., arXiv:2010.07168). So a metal's formation energy can be about 0.1 eV too high for each Sn atom, as our fit to measured intermetallics also finds, with a wide scatter. That changes its energy above the hull only where elemental Sn is a competing phase."], "values": {"formation_energy_eV_per_atom": -0.369, "energy_above_hull_meV_per_atom": 23, "cohesive_energy_eV_per_atom": 4.23, "band_gap_eV": 0.0, "states_at_fermi_level_per_eV_per_atom": 0.69, "unenhanced_sommerfeld_coefficient_mJ_per_K2_per_mol_of_atoms": 1.63, "density_g_per_cm3": 11.37, "volume_Å3_per_atom": 15.89, "magnetic_order": "none", "formation_energy_with_spin_orbit_eV_per_atom": -0.365, "band_gap_with_spin_orbit_eV": 0.0, "states_at_fermi_level_with_spin_orbit_per_eV_per_atom": 0.69, "dimensions_of_bonding": 3, "is_polar": false, "nearest_neighbours_Å": {"Pd–Sn": 2.77, "Pd–Pd": 2.81, "Pd–Ag": 2.82}, "neighbours": {"Pd1": "8 Pd at 2.82 Å and 4 Ag at 2.83 Å [cuboctahedron]", "Pd2, Pd3 and Pd5": "8 Pd at 2.81 to 2.83 Å and 4 Sn at 2.83 to 2.85 Å [cuboctahedron]", "Pd4": "2 Sn at 2.77 Å, 8 Pd (4 at 2.82 and 4 at 2.83 Å) and 2 Ag at 2.82 Å [cuboctahedron]", "Ag": "12 Pd (8 at 2.82 and 4 at 2.83 Å) [cuboctahedron]", "Sn1 and Sn2": "12 Pd at 2.77 to 2.85 Å [cuboctahedron]"}, "shortest_distances_of_other_pairs_Å": {"Ag–Sn": 3.89}, "lowest_mixture_of_other_formulas": [{"formula": "Pd3Sn", "space_group": "Pm-3m", "share_of_atoms": 0.5, "formation_energy_eV_per_atom": -0.5, "structure_is_from": "the Materials Project"}, {"formula": "Pd5Sn", "space_group": "Cmme", "share_of_atoms": 0.375, "formation_energy_eV_per_atom": -0.353, "structure_is_by_analogy": true}, {"formula": "PdAg", "space_group": "R-3m", "share_of_atoms": 0.125, "formation_energy_eV_per_atom": -0.076, "structure_is_from": "the Materials Project"}], "energy_above_that_mixture_meV_per_atom": 23}, "structure": {"cell": {"a": 4.007, "c": 15.839}, "sites": [["Pd", "1a", 0, 0, 0], ["Pd", "1b", 0, 0, 0.5], ["Pd", "2g", 0, 0, 0.25], ["Pd", "4i", 0, 0.5, 0.1249], ["Pd", "4i", 0, 0.5, 0.374], ["Ag", "1c", 0.5, 0.5, 0], ["Sn", "1d", 0.5, 0.5, 0.5], ["Sn", "2h", 0.5, 0.5, 0.2458]], "relaxed_in": "r²SCAN", "before_relaxation": {"source": "a calculated one from the Alexandria database", "space_group": "P4/mmm", "cell": {"a": 4.041, "c": 16.039}, "sites": [["Pd", "1a", 0, 0, 0], ["Pd", "1b", 0, 0, 0.5], ["Pd", "2g", 0, 0, 0.2505], ["Pd", "4i", 0, 0.5, 0.1248], ["Pd", "4i", 0, 0.5, 0.3743], ["Ag", "1c", 0.5, 0.5, 0], ["Sn", "1d", 0.5, 0.5, 0.5], ["Sn", "2h", 0.5, 0.5, 0.2457]]}}, "notes_on_the_results": {"notes": ["The relaxed crystal is itself among the listed phases, one from Alexandria.", "No lower state came from starting with parallel or opposed spins."]}, "run_times": {"relaxation_and_ground_state": ["The learned potential PET-MAD, first guess at the structure, which DFT may not use (16 atoms): 12 s on 4 vCPUs (AMD EPYC).", "r²SCAN single point, 8 runs (16 atoms): from 20 s (144 k-points, light settings) to 75 s (144 k-points, spin-polarised, light settings) on 4 vCPUs (Intel Xeon), summing to 6.0 min.", "r²SCAN single point, 3 runs: from 19 s (16 atoms, 864 k-points) to 35 s (32 atoms, 72 k-points, spin-polarised, light settings) on 16 vCPUs (Intel Xeon), summing to 80 s.", "r²SCAN relaxation (16 atoms, 243 k-points, 5 steps): 12 s on 16 vCPUs (AMD EPYC).", "r²SCAN single point with band energies (16 atoms, 196 k-points, bands at 103 k-points): 11 s on 16 vCPUs (AMD EPYC).", "r²SCAN single point with density of states (16 atoms, 98 k-points, 784-point k-mesh for the density of states): 25 s on 16 vCPUs (Intel Xeon).", "r²SCAN+SOC single point with density of states (16 atoms, 98 k-points, 784-point k-mesh for the density of states): 43 s on 16 vCPUs (AMD EPYC).", "Together these used 71 vCPU-minutes."]}}